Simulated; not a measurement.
{"material": "amorphous SiO₂/largely crystalline HfO₂ with an oxide layer of 75% Rb and 25% Ga", "family": "dipole layers between amorphous silica and largely crystalline hafnia", "design": {"dopant": "Ga", "codopant": "Rb", "share": 75}, "added_cations_1e14_per_cm2": {"Ga": 1.81, "Rb": 5.44}, "method": "Learned potentials made this structure. NEP89 quenched the two films, and PET-MAD relaxed them, and then, with every mass set to 25 u, melted the middle of the stack at 5000 K, held it at 3200 K for 4.5 ps, cooled it to 1400 K in 9 ps and then to 100 K, and relaxed it. r²SCAN at 500 eV (PAW, Γ point, dipole correction) then relaxed it for up to 12 steps, towards 0.12 eV/Å. Atoms tagged 0 stayed where the potentials put them, and those tagged 2 moved as one body. The undoped stacks' and crystalline oxides' values were calculated beforehand in the DFT code, with the same PAW files. A threshold shift is the vacuum step of a blank, which is the same stack with a layer of HfO₂, less this stack's.", "check_against_measurements": "This method missed its check: for six elements, differences between mean shifts were 0.32 V off, where 0.25 was allowed and predicting no change gives 0.44. That supports a large change's direction, and not its size. The other quantities are unchecked. No measured shift was compared for Ga. No measured shift was compared for Rb.", "limits": "There is no silicon channel, gate metal or fixed charge, and the layer was put at the interface by hand. The potentials have no explicit long-range electrostatics. PET-MAD's energies favour large dipoles more than r²SCAN's do, so it probably exaggerates differences between layers. The slab's free faces can set its gap. The melt's height is fixed by an assumed volume for each oxide, which the added thickness mostly repeats.", "note": "This is one small glass. Its step scatters from glass to glass by 0.6 to 1.2 V, depending on the layer, so only the mean of many is a prediction. A state's shares are as the DFT code divides it among the atoms, and another division would give other shares.", "zero_of_the_shifts": "The blank only adds HfO₂ to HfO₂, which should shift nothing, yet its vacuum step lies 0.26 ± 0.05 V from that of the stack with no layer, for an unknown cause. So the zero of these shifts is unsure by about that much, and those from the blank were mostly more negative than the measured ones.", "threshold_shift_of_all_cells_V": {"mean": -1.394, "standard_error": 0.114, "cells": 125, "mean_from_the_stack_with_no_layer": -1.127}, "r2SCAN": {"vacuum_step_hafnia_less_silica_eV": 2.333, "slab_gap_eV": 2.076, "highest_filled_state_shares": {"O": 0.95, "Si": 0.0, "Hf": 0.04, "Rb": 0.0, "Ga": 0.0}, "lowest_empty_state_shares": {"O": 0.64, "Si": 0.32, "Hf": 0.0, "Rb": 0.04, "Ga": 0.0}, "threshold_shift_V": -3.284, "largest_force_left_eV_per_angstrom": 0.066, "dopants": {"Ga": {"effective_coordination_number": 3.94, "oxygen_bond_angstrom": 1.848, "share_of_its_oxygens_on_Si": 0.75, "share_of_its_oxygens_on_Hf": 0.38}, "Rb": {"effective_coordination_number": 6.93, "oxygen_bond_angstrom": 2.98, "share_of_its_oxygens_on_Si": 0.54, "share_of_its_oxygens_on_Hf": 0.56}}, "Si_O_Si_bridges": 43, "oxygens_on_one_Si": 10, "O_O_bonds": 0}, "structure_from_the_learned_potentials": {"cell_angstrom": [10.5, 10.5, 29.0], "elements": "O O O O Si O O Si O O O Si O O Si O O Si O O O O O O O O O O Si O Si O Si O O Si O Si O O O O Si O Si O O Si O O Si Si Si O O Si O O O O O Si Si O Si Si O Si Si Si O O O O O O O O O O Hf Hf Hf Hf Hf O Hf O O Hf Hf O O O O O O O O Hf O O O Hf Hf O Hf O O Hf Hf O Hf O O Hf O O O O O O Hf O O Hf Hf Hf O O Hf Hf Hf O Hf O O O O O O O O O O Rb O Rb Ga Rb O Rb Ga O Rb Rb O O", "tags": "01000010101100001000110010110110011101110110101010101000111111100011011021212121222121112212122222112212122111122221211112211211211122221111122111111111111111", "positions_angstrom": [[1.927, 1.31, 7.583], [6.799, 2.077, 12.479], [3.949, 4.829, 5.812], [0.362, 1.265, 5.462], [1.901, 1.433, 5.95], [4.692, 8.739, 5.328], [3.249, 6.986, 13.709], [2.369, 4.428, 5.942], [9.998, 1.911, 11.586], [0.579, 6.617, 7.386], [0.571, 6.528, 12.913], [10.098, 5.283, 12.42], [9.398, 4.539, 7.163], [5.057, 4.369, 8.013], [8.849, 8.543, 6.008], [2.846, 0.21, 5.436], [0.48, 9.989, 12.119], [0.757, 1.27, 8.7], [10.086, 7.746, 5.286], [2.122, 8.178, 5.807], [8.68, 0.232, 13.168], [7.822, 7.342, 9.831], [7.41, 8.107, 5.375], [7.438, 3.297, 8.388], [5.55, 2.812, 10.142], [5.612, 6.641, 6.622], [4.55, 7.918, 9.374], [2.066, 8.285, 10.594], [5.364, 5.053, 6.582], [2.041, 2.503, 11.833], [5.394, 2.494, 11.741], [6.166, 9.104, 7.446], [8.04, 3.655, 6.911], [3.793, 6.287, 11.267], [9.916, 5.869, 9.173], [9.253, 7.425, 9.055], [9.86, 1.13, 7.895], [10.141, 0.801, 12.761], [6.339, 6.87, 12.138], [0.745, 2.693, 9.462], [2.357, 2.89, 5.388], [6.576, 10.036, 11.912], [7.365, 6.341, 11.043], [6.804, 4.389, 6.101], [0.696, 2.91, 11.088], [1.598, 4.3, 7.398], [4.204, 9.0, 11.668], [5.981, 8.136, 6.138], [0.355, 4.467, 11.244], [1.528, 5.65, 5.187], [5.139, 10.222, 11.224], [9.491, 1.085, 6.308], [6.176, 3.971, 9.221], [8.904, 10.156, 5.856], [3.611, 9.394, 7.634], [0.962, 7.053, 5.868], [8.713, 5.909, 11.85], [10.096, 8.482, 9.951], [9.784, 4.309, 13.654], [1.112, 0.065, 9.675], [6.692, 5.11, 10.188], [7.106, 0.547, 13.074], [3.611, 7.766, 10.731], [8.875, 8.168, 7.582], [4.966, 9.235, 8.525], [0.256, 5.11, 7.901], [6.437, 0.392, 14.521], [1.832, 6.28, 13.958], [3.306, 9.262, 6.034], [0.804, 9.295, 10.641], [5.277, 10.407, 9.58], [8.444, 2.309, 6.088], [2.544, 6.546, 23.751], [1.454, 3.068, 19.532], [2.54, 1.296, 23.754], [4.03, 0.298, 16.554], [6.042, 8.986, 23.809], [9.672, 2.086, 18.654], [4.289, 1.336, 21.799], [5.784, 4.672, 20.217], [9.542, 5.174, 22.279], [4.292, 2.589, 23.384], [0.793, 7.838, 23.381], [0.595, 3.345, 15.022], [7.791, 7.839, 23.381], [9.818, 4.16, 16.355], [3.258, 9.927, 18.393], [2.471, 10.436, 20.177], [7.791, 1.338, 21.799], [0.792, 2.588, 23.382], [0.125, 3.948, 18.281], [2.543, 8.986, 23.813], [1.764, 0.642, 17.832], [0.794, 4.06, 21.993], [0.788, 1.337, 21.797], [2.542, 3.737, 23.811], [9.541, 6.543, 23.751], [7.789, 6.588, 21.796], [4.607, 3.658, 12.514], [3.219, 2.275, 16.782], [6.04, 6.545, 23.751], [9.542, 3.734, 23.804], [6.085, 0.668, 20.157], [2.544, 10.424, 22.284], [0.867, 1.242, 19.615], [6.042, 1.296, 23.754], [6.042, 5.175, 22.28], [1.984, 4.622, 13.961], [1.124, 5.707, 18.363], [7.425, 4.996, 19.158], [5.218, 2.52, 20.094], [7.792, 9.311, 21.993], [6.042, 10.425, 22.284], [9.543, 8.983, 23.805], [6.043, 3.736, 23.808], [7.986, 1.117, 19.401], [4.29, 6.586, 21.794], [7.026, 2.871, 19.11], [9.606, 0.042, 20.136], [1.26, 2.832, 16.818], [7.39, 7.029, 19.084], [4.292, 4.059, 21.994], [4.292, 7.837, 23.381], [4.438, 6.589, 17.227], [5.238, 9.256, 18.198], [7.792, 2.589, 23.382], [6.115, 7.529, 17.73], [5.085, 4.801, 16.202], [4.292, 9.309, 21.995], [7.536, 0.479, 17.554], [2.375, 6.434, 17.131], [6.031, 10.368, 16.477], [9.544, 10.424, 22.282], [0.796, 9.311, 21.995], [2.542, 5.174, 22.281], [7.792, 4.061, 21.992], [4.024, 2.141, 18.692], [5.477, 5.419, 14.403], [5.154, 2.84, 16.216], [6.764, 8.523, 16.159], [9.32, 4.81, 19.706], [9.542, 1.292, 23.754], [0.791, 6.585, 21.797], [2.331, 8.31, 17.884], [6.768, 5.324, 17.224], [7.672, 3.044, 15.148], [2.677, 2.254, 14.738], [10.148, 7.752, 19.597], [4.765, 6.146, 12.876], [8.181, 6.652, 14.674], [3.159, 4.503, 16.661], [5.373, 1.536, 6.91], [2.994, 3.18, 13.228], [0.151, 1.485, 14.142], [10.045, 10.353, 16.422], [2.851, 9.922, 14.077], [1.338, 6.726, 15.438], [4.51, 1.108, 11.786]]}, "structure_after_r2SCAN": {"cell_angstrom": [10.5, 10.5, 29.0], "elements": "O O O O Si O O Si O O O Si O O Si O O Si O O O O O O O O O O Si O Si O Si O O Si O Si O O O O Si O Si O O Si O O Si Si Si O O Si O O O O O Si Si O Si Si O Si Si Si O O O O O O O O O O Hf Hf Hf Hf Hf O Hf O O Hf Hf O O O O O O O O Hf O O O Hf Hf O Hf O O Hf Hf O Hf O O Hf O O O O O O Hf O O Hf Hf Hf O O Hf Hf Hf O Hf O O O O O O O O O O Rb O Rb Ga Rb O Rb Ga O Rb Rb O O", "tags": "01000010101100001000110010110110011101110110101010101000111111100011011021212121222121112212122222112212122111122221211112211211211122221111122111111111111111", "positions_angstrom": [[1.927, 1.31, 7.583], [6.848, 2.028, 12.447], [3.949, 4.829, 5.812], [0.362, 1.265, 5.462], [1.901, 1.433, 5.95], [4.692, 8.739, 5.328], [3.214, 7.011, 13.619], [2.369, 4.428, 5.942], [10.07, 1.843, 11.535], [0.579, 6.617, 7.386], [0.548, 6.494, 12.819], [10.057, 5.242, 12.386], [9.398, 4.539, 7.163], [5.057, 4.369, 8.013], [8.849, 8.543, 6.008], [2.846, 0.21, 5.436], [0.551, 9.939, 12.092], [0.757, 1.27, 8.7], [10.086, 7.746, 5.286], [2.122, 8.178, 5.807], [8.725, 0.156, 13.044], [7.828, 7.337, 9.808], [7.41, 8.107, 5.375], [7.438, 3.297, 8.388], [5.593, 2.776, 10.115], [5.612, 6.641, 6.622], [4.577, 7.901, 9.345], [2.077, 8.25, 10.482], [5.364, 5.053, 6.582], [2.1, 2.553, 11.708], [5.448, 2.473, 11.735], [6.166, 9.104, 7.446], [8.04, 3.655, 6.911], [3.782, 6.263, 11.208], [9.924, 5.872, 9.164], [9.258, 7.424, 9.058], [9.86, 1.13, 7.895], [10.191, 0.748, 12.729], [6.279, 6.98, 12.029], [0.739, 2.708, 9.414], [2.357, 2.89, 5.388], [6.584, 10.012, 11.83], [7.349, 6.368, 11.04], [6.804, 4.389, 6.101], [0.706, 2.908, 11.049], [1.598, 4.3, 7.398], [4.167, 9.004, 11.623], [5.981, 8.136, 6.138], [0.273, 4.44, 11.174], [1.528, 5.65, 5.187], [5.126, 10.216, 11.215], [9.491, 1.085, 6.308], [6.19, 3.979, 9.234], [8.904, 10.156, 5.856], [3.611, 9.394, 7.634], [0.962, 7.053, 5.868], [8.661, 5.884, 11.86], [10.104, 8.493, 9.923], [9.81, 4.233, 13.601], [1.128, 0.055, 9.646], [6.684, 5.125, 10.182], [7.155, 0.487, 13.011], [3.617, 7.746, 10.692], [8.875, 8.168, 7.582], [4.966, 9.235, 8.525], [0.256, 5.11, 7.901], [6.507, 0.266, 14.447], [1.814, 6.255, 13.862], [3.306, 9.262, 6.034], [0.834, 9.274, 10.61], [5.237, 10.419, 9.564], [8.444, 2.309, 6.088], [2.698, 6.405, 23.558], [1.644, 2.96, 19.412], [2.694, 1.156, 23.561], [4.208, 0.25, 16.436], [6.196, 8.845, 23.617], [9.837, 2.033, 18.518], [4.443, 1.195, 21.607], [5.935, 4.605, 20.023], [9.697, 5.034, 22.087], [4.446, 2.449, 23.191], [0.947, 7.697, 23.189], [0.694, 3.314, 14.967], [7.945, 7.698, 23.188], [9.98, 4.212, 16.308], [3.382, 9.819, 18.204], [2.608, 10.308, 19.976], [7.945, 1.198, 21.606], [0.946, 2.447, 23.19], [0.322, 3.892, 18.234], [2.697, 8.846, 23.62], [1.962, 0.618, 17.648], [0.948, 3.919, 21.801], [0.942, 1.197, 21.605], [2.697, 3.597, 23.618], [9.695, 6.402, 23.559], [7.944, 6.448, 21.604], [4.669, 3.669, 12.444], [3.348, 2.211, 16.643], [6.194, 6.404, 23.559], [9.696, 3.593, 23.612], [6.231, 0.583, 19.929], [2.699, 10.284, 22.092], [1.018, 1.141, 19.461], [6.196, 1.156, 23.561], [6.196, 5.034, 22.088], [2.006, 4.607, 13.803], [1.338, 5.647, 18.3], [7.607, 4.893, 19.04], [5.38, 2.456, 19.947], [7.946, 9.171, 21.801], [6.196, 10.284, 22.091], [9.697, 8.842, 23.612], [6.197, 3.596, 23.616], [8.142, 1.032, 19.262], [4.444, 6.446, 21.602], [7.209, 2.795, 18.934], [9.763, -0.078, 19.919], [1.382, 2.786, 16.717], [7.62, 6.925, 18.911], [4.446, 3.919, 21.801], [4.446, 7.696, 23.189], [4.516, 6.48, 17.196], [5.35, 9.119, 18.067], [7.947, 2.449, 23.189], [6.238, 7.374, 17.656], [5.155, 4.773, 16.058], [4.446, 9.169, 21.802], [7.71, 0.376, 17.386], [2.471, 6.374, 16.983], [6.182, 10.181, 16.405], [9.698, 10.284, 22.089], [0.95, 9.17, 21.802], [2.697, 5.034, 22.088], [7.946, 3.92, 21.8], [4.194, 2.218, 18.52], [5.528, 5.49, 14.298], [5.229, 2.826, 16.009], [6.906, 8.35, 16.084], [9.508, 4.728, 19.617], [9.697, 1.152, 23.562], [0.945, 6.445, 21.604], [2.368, 8.308, 17.561], [6.863, 5.217, 17.115], [7.871, 2.706, 15.563], [2.724, 2.206, 14.597], [10.295, 7.649, 19.488], [4.77, 6.209, 12.829], [8.575, 6.402, 14.998], [3.198, 4.493, 16.362], [5.083, 1.625, 7.318], [3.051, 3.18, 13.133], [0.187, 1.408, 14.11], [10.263, 10.036, 16.401], [2.882, 9.882, 14.11], [1.296, 6.66, 15.337], [4.524, 1.108, 11.776]]}, "run_times": ["melt and quench of 2 cells with the learned potential PET-MAD, 64 runs (158 atoms): 2,617 to 5,335 s each on 4 vCPUs (AMD EPYC, Intel Xeon).", "r²SCAN relaxation, 125 runs (158 atoms): 124 to 1,173 s each on 16 vCPUs (AMD EPYC, Intel Xeon).", "HSE06 single point, 4 runs (158 atoms): 615 to 832 s each on 16 vCPUs (Intel Xeon)."]}